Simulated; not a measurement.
{"material": "Fm-3m Cu(100) on Pm-3m TbMg(100)", "family": "joints between two conductors", "design": {"substrate": "TbMg", "film": "Cu", "fit": 1}, "method": "One abrupt interface between two stoichiometric slabs in vacuum, at 0 K, with the film strained to the substrate. Indices are on the axes of each space group's standard setting. Each crystal was relaxed beforehand in r²SCAN+rVV10 in VASP. The learned potential PET-MAD ranked its faces and endings, and with D3 chose the arrangement, and but for magnetic metals and some other magnets set the film's thinning and inner displacements and each slab's far face, which DFT holds as they are. r²SCAN+rVV10 in our DFT code (PAW, 480 eV, dipole correction) relaxed up to 6 Å on each side of the interface, and the same atoms of each slab alone, for up to three pairs of endings. The values are those of the pair with the highest work of separation less the cost of its two cuts, which is the potential's less what the bare slabs gain in DFT.", "check_against_measurements": {"summary": "The works were compared with published values for 30 pairs. The 6 pairs of solid elements, whose values rest on estimated surface energies, were 0.27 J/m² off (root mean square), but the 24 of a metal on a carbide, nitride or boride, mostly measured as liquid drops and then raised by 28% (the median by which the solid metals' calculated surface energies exceed their liquids' measured surface tensions), were 1.3 J/m² too high on average, and their differences hardly beat predicting none (1.15 against 1.26 J/m²). The work functions of 41 faces, nearly all of elements, were 0.31 eV off, and 0.11 eV too low on average. Works between other compounds, and the distance, are unchecked. About a fifth of the library was added after this comparison: most of its magnets, ordered alloys and semimetals, every crystal of over 24 atoms, and those with Pr, Nd or a noble gas.", "properties": {"work of separation": {"bar": "missed, with an error in a change of 1.18 J/m², against a bar of 0.45 and 1.44 for predicting no change", "least_change_taken_as_resolved": "1.45 J/m²"}, "contact potential": {"bar": "missed, with an error in a change of 0.41 eV, against a bar of 0.30 and 0.82 for predicting no change", "least_change_taken_as_resolved": "0.45 eV"}}}, "warnings": ["The 4f electrons of Tb are held in the core, as for a trivalent atom, by pslibrary's PAW files with an added f projector that was set by agreement with VASP.", "Nothing tests how far the two crystals would react in time, or whether this interface could be grown. Other faces, endings or oxygen contents can give very different values."], "caution": "Some of these results are doubtful; see the notes after them.", "substrate": {"formula": "TbMg", "space_group": "Pm-3m", "lattice_lengths_A": [3.788, 3.788, 3.788], "face": "(100)", "cells_in_the_ending": 1, "outer_planes_before_relaxing": "Tb, Mg at 1.9 Å", "on_the_relaxed_bare_face": "each element's outermost atom lies at a depth of 0.0 Å for Tb and 1.8 Å for Mg", "bare_work_function_eV": 2.9}, "film": {"formula": "Cu", "space_group": "Fm-3m", "lattice_lengths_A": [3.569, 3.569, 3.569], "face": "(100)", "cells_in_the_ending": 1, "outer_planes_before_relaxing": "Cu, Cu at 1.8 Å", "note": "The lattice lengths are the unstrained crystal's, and the bare levels the strained film's.", "bare_work_function_eV": 4.56}, "fit": "9 cells of Cu(100) on 4 of TbMg(100), with [01-1] along [010], in 57.4 Å² and 95 atoms; the film is strained by +0.1% and +0.1% in the plane and +0.0% along its normal", "values": {"work_of_separation_J_per_m2": 2.71, "shortest_distance_across_A": 2.59, "contact_potential_eV": 1.66}, "standard_errors": {}, "definitions": {"work_of_separation_J_per_m2": "The energy to part the interface into two relaxed slabs, with the film still strained.", "shortest_distance_across_A": "The shortest distance between an atom of the substrate and one of the film.", "contact_potential_eV": "The film's work function less the substrate's, on the bare faces that join."}, "search": ["the learned potential PET-MAD, with D3's dispersion, relaxed 32 placings of 2 pairs of endings, and has a work of separation of 2.84 J/m² for this one", "TbMg ends, before relaxing and in one cell of its face, in Tb, Mg at 1.9 Å", "the potential has no spin, and was given Y in place of Tb"], "other_endings": ["in the same DFT with TbMg ending in Mg, Tb at 1.9 Å, which ranks 0.53 J/m² behind: contact potential +0.97 eV and work of separation 2.17 J/m², with a bare work function of 3.59 eV for TbMg and Cu–Mg nearest across (its joined cell's furthest atom, of Tb, moved 0.76 Å)"], "bonding": "shortest distance across 2.59 Å (Cu–Tb, the film's atom first); contacts within 1.17 times their covalent radii and 0.7 Å of both atoms' shortest: Cu–Tb 19.2 per nm² at 2.59–3.35 Å", "structure": {"cell_A": [[7.577, 0.0, 0.0], [0.0, 7.577, 0.0], [0.0, 0.0, 40.32]], "symbols": "Mg Tb Mg Tb Mg Tb Mg Tb Mg Tb Mg Tb Mg Tb Mg Tb Mg Tb Mg Tb Mg Tb Mg Tb Mg Tb Mg Tb Mg Tb Mg Tb Cu Cu Cu Cu Cu Cu Cu Cu Cu Cu Cu Cu Cu Cu Cu Cu Cu Cu Cu Cu Cu Cu Cu Cu Cu Cu Cu Cu Cu Cu Cu Cu Cu Cu Cu Cu Cu Cu Cu Cu Cu Cu Cu Cu Cu Cu Cu Cu Cu Cu Cu Cu Cu Cu Cu Cu Cu Cu Cu Cu Cu Cu Cu", "substrate_atoms": 32, "positions_from_the_learned_potential_A": [[1.89, 1.89, 7.11], [7.57, 7.58, 9.06], [1.9, 1.89, 10.98], [0.0, 0.0, 12.86], [1.89, 1.89, 14.75], [7.57, 0.0, 16.64], [1.93, 1.86, 18.51], [7.56, 0.0, 20.47], [1.89, 5.68, 7.11], [7.57, 3.79, 9.06], [1.9, 5.68, 10.98], [0.0, 3.79, 12.86], [1.89, 5.68, 14.75], [7.57, 3.79, 16.65], [1.93, 5.72, 18.51], [7.57, 3.79, 20.36], [5.68, 1.89, 7.11], [3.79, 7.58, 9.06], [5.68, 1.89, 10.98], [3.79, 0.0, 12.86], [5.68, 1.89, 14.75], [3.79, 0.0, 16.62], [5.64, 1.86, 18.51], [3.78, 7.58, 20.57], [5.68, 5.68, 7.11], [3.79, 3.79, 9.06], [5.68, 5.68, 10.98], [3.79, 3.79, 12.86], [5.68, 5.68, 14.75], [3.79, 3.79, 16.64], [5.65, 5.72, 18.51], [3.81, 3.79, 20.46], [6.23, 5.07, 33.21], [7.49, 3.81, 31.5], [6.23, 5.08, 29.72], [7.5, 3.81, 27.97], [6.27, 5.04, 26.21], [7.5, 3.8, 24.18], [6.15, 5.16, 22.4], [1.18, 5.07, 33.21], [2.44, 3.81, 31.5], [1.18, 5.08, 29.72], [2.44, 3.81, 27.97], [1.14, 5.03, 26.21], [2.4, 3.82, 24.38], [1.29, 5.17, 22.44], [3.71, 5.07, 33.21], [4.97, 3.81, 31.5], [3.71, 5.08, 29.72], [4.97, 3.81, 27.97], [3.71, 5.04, 26.23], [5.03, 3.82, 24.36], [3.71, 5.2, 22.79], [6.23, 2.55, 33.21], [7.49, 1.28, 31.5], [6.23, 2.55, 29.72], [7.5, 1.29, 27.97], [6.27, 2.59, 26.21], [7.49, 1.33, 24.38], [6.15, 2.44, 22.4], [1.18, 2.55, 33.21], [2.44, 1.28, 31.5], [1.18, 2.55, 29.72], [2.44, 1.29, 27.97], [1.14, 2.59, 26.21], [2.38, 1.36, 24.58], [1.29, 2.44, 22.44], [3.71, 2.55, 33.21], [4.97, 1.28, 31.5], [3.71, 2.55, 29.72], [4.97, 1.29, 27.97], [3.71, 2.59, 26.23], [5.04, 1.35, 24.57], [3.71, 2.44, 22.8], [6.23, 0.02, 33.21], [7.49, 6.34, 31.5], [6.23, 0.02, 29.72], [7.5, 6.34, 27.97], [6.27, 0.02, 26.22], [7.49, 6.28, 24.37], [6.11, 0.01, 22.78], [1.18, 0.02, 33.21], [2.44, 6.34, 31.5], [1.18, 0.02, 29.72], [2.44, 6.34, 27.97], [1.14, 0.02, 26.23], [2.38, 6.27, 24.58], [1.29, 0.02, 22.82], [3.71, 0.02, 33.21], [4.97, 6.34, 31.5], [3.71, 0.02, 29.72], [4.97, 6.34, 27.97], [3.71, 0.03, 26.23], [5.04, 6.27, 24.57], [3.7, 0.03, 23.15]], "relaxed_positions_A": [[1.89, 1.89, 7.11], [7.57, 7.58, 9.06], [1.9, 1.89, 10.98], [0.0, 0.0, 12.86], [1.89, 1.89, 14.75], [7.58, -0.0, 16.61], [1.92, 1.88, 18.48], [7.58, -0.01, 20.42], [1.89, 5.68, 7.11], [7.57, 3.79, 9.06], [1.9, 5.68, 10.98], [0.0, 3.79, 12.86], [1.89, 5.68, 14.75], [7.58, 3.79, 16.62], [1.92, 5.7, 18.48], [7.58, 3.79, 20.36], [5.68, 1.89, 7.11], [3.79, 7.58, 9.06], [5.68, 1.89, 10.98], [3.79, 0.0, 12.86], [5.68, 1.89, 14.75], [3.8, -0.0, 16.59], [5.68, 1.88, 18.47], [3.83, 7.57, 20.45], [5.68, 5.68, 7.11], [3.79, 3.79, 9.06], [5.68, 5.68, 10.98], [3.79, 3.79, 12.86], [5.68, 5.68, 14.75], [3.8, 3.79, 16.61], [5.68, 5.7, 18.47], [3.84, 3.79, 20.41], [6.21, 5.07, 33.3], [7.48, 3.81, 31.58], [6.22, 5.08, 29.8], [7.48, 3.81, 28.05], [6.24, 5.05, 26.24], [7.47, 3.81, 24.24], [6.13, 5.16, 22.44], [1.16, 5.07, 33.3], [2.43, 3.81, 31.58], [1.16, 5.08, 29.8], [2.43, 3.81, 28.05], [1.13, 5.05, 26.25], [2.38, 3.82, 24.44], [1.24, 5.16, 22.52], [3.69, 5.07, 33.3], [4.95, 3.81, 31.58], [3.69, 5.08, 29.8], [4.95, 3.81, 28.05], [3.7, 5.05, 26.26], [5.0, 3.82, 24.41], [3.67, 5.14, 22.79], [6.21, 2.55, 33.3], [7.48, 1.29, 31.58], [6.22, 2.55, 29.8], [7.48, 1.29, 28.05], [6.24, 2.58, 26.24], [7.47, 1.33, 24.43], [6.13, 2.46, 22.45], [1.16, 2.55, 33.3], [2.43, 1.29, 31.58], [1.16, 2.55, 29.8], [2.43, 1.29, 28.05], [1.13, 2.58, 26.25], [2.39, 1.32, 24.59], [1.24, 2.46, 22.53], [3.69, 2.55, 33.3], [4.95, 1.29, 31.58], [3.69, 2.55, 29.8], [4.95, 1.29, 28.05], [3.7, 2.58, 26.26], [4.99, 1.33, 24.56], [3.67, 2.49, 22.81], [6.21, 0.02, 33.3], [7.48, 6.34, 31.58], [6.22, 0.03, 29.8], [7.48, 6.34, 28.05], [6.24, 0.02, 26.26], [7.47, 6.29, 24.43], [6.15, 0.02, 22.78], [1.16, 0.02, 33.3], [2.43, 6.34, 31.58], [1.16, 0.03, 29.8], [2.43, 6.34, 28.05], [1.13, 0.02, 26.26], [2.39, 6.3, 24.58], [1.23, 0.03, 22.83], [3.69, 0.02, 33.3], [4.95, 6.34, 31.58], [3.69, 0.03, 29.8], [4.95, 6.34, 28.05], [3.7, 0.02, 26.28], [4.99, 6.3, 24.55], [3.68, 0.03, 23.03]], "largest_force_eV_per_A": 0.019}, "notes_on_the_results": {"known_limit": "Where our DFT code holds a lanthanide's 4f shell in the core, it uses pslibrary's PAW files with an added f projector. That projector was set by agreement with VASP, so a repeat in VASP isn't wholly independent. "}, "run_times": ["structure search with the learned potential PET-MAD and D3 (95 atoms): 148 s on 16 vCPUs (AMD EPYC).", "r²SCAN+rVV10 relaxation of a slab in our DFT code, 5 runs (32 to 95 atoms): 19 to 148 s each on 16 vCPUs (AMD EPYC, Intel Xeon).", "r²SCAN+rVV10 single point of a slab in our DFT code, 5 runs (32 to 95 atoms): 12 to 217 s each on 16 vCPUs (AMD EPYC)."]}